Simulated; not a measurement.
{"formula": "BaLaMg2Ni", "space_group": "P4/mmm", "property": "relaxed structure and formation energy", "method": {"name": "r²SCAN", "program": "dft", "known_error": "On alloys and other crystals with few anions or none in our tests, it missed measured formation enthalpies by 0.05 eV per atom and volumes by 1.5% on average. Its competing phases and elements may have used any of our builds. Put on one zero, their energies agreed within 0.13 meV per atom in nine of ten, but about one magnetic run in fifty ended in another state."}, "notes": ["A learned potential took the relaxation's first steps, and DFT finished it. No distortion of lower symmetry was looked for, except any that an order of spins or orbitals brings, so the crystal may be unstable against one.", "The hull is built from a list of measured and predicted phases of these elements, in the same method. Most of those were relaxed by a learned potential and then loosely by DFT, which in a few left the potential's cell as it was.", "In our tests the cohesive energies of 22 transition metals missed by 0.4 eV per atom on average, and a compound carries its elements' errors in proportion.", "The states at the Fermi level are averaged over about 0.1 eV.", "Our list of phases has no other structure of this formula, so none was compared."], "values": {"formation_energy_eV_per_atom": -0.122, "energy_above_hull_meV_per_atom": 45, "cohesive_energy_eV_per_atom": 2.93, "band_gap_eV": 0.0, "states_at_fermi_level_per_eV_per_atom": 0.53, "unenhanced_sommerfeld_coefficient_mJ_per_K2_per_mol_of_atoms": 1.26, "density_g_per_cm3": 4.35, "volume_Å3_per_atom": 29.25, "magnetic_order": "none", "dimensions_of_bonding": 3, "is_polar": false, "nearest_neighbours_Å": {"La–Ni": 2.56, "Mg–Ni": 2.67, "Ba–Mg": 3.7}, "neighbours": {"Ba": "8 Mg at 3.70 Å and 4 La at 3.78 Å [cuboctahedron]", "La": "2 Ni at 2.56 Å (180° apart), 8 Mg at 3.70 Å and 4 Ba at 3.78 Å", "Mg": "2 Ni at 2.67 Å (180° apart), 4 Ba at 3.70 Å and 4 La at 3.70 Å", "Ni": "2 La at 2.56 Å and 4 Mg at 2.67 Å"}, "shortest_distances_of_other_pairs_Å": {"Mg–Mg": 3.78}, "lowest_mixture_of_other_formulas": [{"formula": "La2MgNi2", "space_group": "P4/mbm", "share_of_atoms": 0.5, "formation_energy_eV_per_atom": -0.248, "structure_is_from": "the Materials Project"}, {"formula": "BaMg2", "space_group": "P6_3/mmc", "share_of_atoms": 0.45, "formation_energy_eV_per_atom": -0.097, "structure_is_from": "the Materials Project"}, {"formula": "Ba", "share_of_atoms": 0.05}], "energy_above_that_mixture_meV_per_atom": 45}, "structure": {"cell": {"a": 5.347, "c": 5.115}, "sites": [["Ba", "1a", 0, 0, 0], ["La", "1c", 0.5, 0.5, 0], ["Mg", "2e", 0, 0.5, 0.5], ["Ni", "1d", 0.5, 0.5, 0.5]], "relaxed_in": "r²SCAN", "before_relaxation": {"source": "a calculated one from the Alexandria database", "space_group": "P4/mmm", "cell": {"a": 5.361, "c": 5.154}, "sites": [["Ba", "1a", 0, 0, 0], ["La", "1c", 0.5, 0.5, 0], ["Mg", "2e", 0, 0.5, 0.5], ["Ni", "1d", 0.5, 0.5, 0.5]]}}, "notes_on_the_results": {"notes": ["The formation energy is relative to bcc Ba, double hcp La, hcp Mg and ferromagnetic fcc Ni.", "No lower state came from starting with parallel or opposed spins. The first, coarse run had moments, which died in the relaxation."]}, "run_times": {"relaxation_and_ground_state": ["The learned potential PET-OMat, first guess at the structure, which DFT may not use (5 atoms): 11 s on 4 vCPUs (AMD EPYC).", "r²SCAN single point, 11 runs: from 11 s (5 atoms, 256 k-points, light settings) to 89 s (10 atoms, 128 k-points, spin-polarised, light settings) on 4 vCPUs (Intel Xeon), summing to 5.6 min.", "r²SCAN relaxation, 2 runs (5 atoms, 250 k-points, spin-polarised, 5 steps): 39 to 53 s each on 4 vCPUs (Intel Xeon).", "r²SCAN single point with band energies (5 atoms, 288 k-points, bands at 153 k-points): 33 s on 4 vCPUs (Intel Xeon).", "Together these used 32 vCPU-minutes."]}}